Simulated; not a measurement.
{"formula": "Ag3BO3", "space_group": "R-3c", "property": "band gap", "method": {"name": "HSE06, without phonons or spin–orbit coupling, but for the values that name the coupling", "program": "dft", "known_error": "In our tests on 80 compounds of Cu or Ag, HSE06 missed the measured gap by 0.35 eV on average, and was usually too narrow."}, "notes": ["Coordinates of k are in the reciprocal axes of the conventional cell."], "structure": {"cell": {"a": 9.93, "c": 13.399}, "sites": [["Ag", "36f", 0.0025, 0.4945, 0.1232], ["B", "12c", 0, 0, 0.1252], ["O", "36f", 0.0093, 0.143, 0.1247]], "relaxed_in": "r²SCAN", "starting_structure": "a measured one from the Crystallography Open Database"}, "values": {"band_gap_eV": 2.21, "gap_type": "indirect", "valence_top_at": "zone-boundary point k = (0, 0.5, 1)", "conduction_bottom_at": "Γ", "least_direct_gap_eV": 2.35, "least_direct_gap_at": "Γ", "band_gap_with_spin_orbit_eV": 2.21}, "ground_state": {"method": "r²SCAN", "program": "dft", "energy_above_hull_meV_per_atom": 0, "band_gap_eV": 1.19, "magnetic_order": "none"}, "notes_on_the_results": {"notes": ["Spin–orbit coupling doesn't change the gap in r²SCAN on this structure, and so is taken not to change HSE06's."]}, "run_times": {"this_property": ["HSE06 single point with band energies (28 atoms, 50 k-points, bands at 3 k-points): 73 s on 16 vCPUs (AMD EPYC).", "r²SCAN+SOC single point with band energies (28 atoms, 32 k-points, with a search for the band edges over many further k-points): 21 s on 16 vCPUs (AMD EPYC).", "Together these used 25 vCPU-minutes.", "Of these, the runs added for a study of the band edges with spin–orbit coupling (methods run: r²SCAN+SOC) used 5.6 vCPU-minutes.", "A calculation may also rest on runs that weren't added for it."]}}